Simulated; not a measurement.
{"formula": "Ta2PtS6", "space_group": "C2/m", "property": "one free layer's structure and bands, and the energy to peel it off the crystal", "method": {"name": "r²SCAN+rVV10", "program": "dft", "known_error": "In our tests its exfoliation energies lay within the wide scatter of measurements for three crystals and 35% under the one measurement for a fourth, and of gapless layers only graphene has been compared, whose work function it put 0.3 eV too low."}, "notes": ["The layer's values leave out spin–orbit coupling.", "The shortest contact between the crystal's layers is S–S.", "The layer was relaxed with about 14 Å of vacuum between its images, keeping its symmetry, and wasn't tested for distortions or unstable vibrations. Its cell is converged to about 0.3% by its stress, with any steps made between relaxations in fixed cells.", "The space group and the ground state are the bulk crystal's, as are the sizes of the errors in the later notes, though their warnings about the method hold for the layer too."], "caution": "Some of these results are doubtful; see the notes after them.", "structure": {"free_layer": {"layer_group_in_its_standard_setting": "c2/m11", "cell": {"a": 3.275, "b": 9.23, "gamma": 100.22}, "columns": ["element", "x", "y", "height_Å"], "atoms": [["Pt", 0.0, 0.0, 0.0], ["Ta", 0.3496, 0.6991, -0.442], ["Ta", 0.6504, 0.3009, 0.442], ["S", 0.9193, 0.8386, -1.816], ["S", 0.758, 0.516, -1.286], ["S", 0.108, 0.2159, -1.27], ["S", 0.892, 0.7841, 1.27], ["S", 0.242, 0.484, 1.286], ["S", 0.0807, 0.1614, 1.816]], "relaxed_in": "r²SCAN+rVV10"}, "bulk_crystal": {"cell": {"a": 11.933, "b": 3.276, "c": 9.978, "beta": 115.95}, "sites": [["Pt", "2a", 0, 0, 0], ["Ta", "4i", 0.3164, 0, 0.7067], ["S", "4i", 0.0119, 0, 0.2405], ["S", "4i", 0.2169, 0, 0.1275], ["S", "4i", 0.339, 0, 0.4586]], "relaxed_in": "r²SCAN+rVV10", "starting_structure": "a calculated one from the Open Quantum Materials Database"}}, "values": {"exfoliation_energy_meV_per_Å2": 22.7, "exfoliation_energy_meV_per_atom": 75, "layer_band_gap_eV": 0.0, "layer_states_at_fermi_level_per_eV_per_atom": 0.12, "layer_band_overlap_eV": 0.32, "layer_work_function_eV": 5.68, "layer_magnetic_order": "none", "layer_thickness_between_outermost_nuclei_Å": 3.63, "layer_strain_when_freed_percent": {"least": -0.3, "greatest": 0.0}, "layer_spacing_in_the_crystal_Å": 5.87, "shortest_contact_between_layers_Å": 3.4}, "ground_state": {"method": "r²SCAN+rVV10", "program": "dft", "energy_above_hull_meV_per_atom": 0, "magnetic_order": "none"}, "notes_on_the_results": {"notes": ["The layer's bands overlap only slightly, and the method makes gaps too narrow, so the real layer may have one."]}, "run_times": {"this_property": ["r²SCAN+rVV10 single point, 13 runs (9 atoms): from 10 s (102 k-points, cell with vacuum) to 29 s (1,224 k-points) on 16 vCPUs (AMD EPYC), summing to 4.8 min.", "r²SCAN+rVV10 relaxation in a fixed cell, 4 runs (9 atoms, 102 k-points, cell with vacuum, 5 steps): 10 to 18 s each on 16 vCPUs (AMD EPYC), summing to 63 s.", "r²SCAN+rVV10 single point with band energies, 3 runs (9 atoms, 102 k-points, cell with vacuum): from 12 s (bands at 30 k-points) to 16 s (bands at 28 k-points) on 16 vCPUs (AMD EPYC), summing to 42 s.", "Together these used 1.7 vCPU-hours."]}}